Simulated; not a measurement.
{"formula": "RbCdF3", "space_group": "Pm-3m", "property": "orbital make-up of the electronic states", "method": {"name": "r²SCAN, with Löwdin's projections of the states", "program": "our DFT code", "known_error": "In our tests on 61 crystals, our DFT code and VASP agreed within 0.05 eV on a centre and 1 point on a share nine times in ten, but another choice of orbitals often changes a share by 10 to 60% of itself, and typically moves a centre by 0.1 eV, or by 0.3 for an early metal's d and 0.7 for a metal's p."}, "notes": ["Our DFT code projects the states on free atoms' orbitals, made orthogonal by Löwdin's method, and our own script averages over energy, so counts and shares are approximate.", "A shell's centre is the mean energy of the middle 80% of its filled states, over all its element's atoms, and its marks are the means around their 10% and 90% points. Its count includes its share of the bonds, so a formally empty shell has one too.", "What a shell has below the lowest energy that is counted, as in the 2s bands of N, O and F, is left out, so its count can be short.", "In our tests against measurement (in arXiv:1505.05245 and arXiv:2007.11150), r²SCAN put the d states of Zn and Cd 1.6 to 3.2 eV too high.", "Energies are from the valence-band top, and states are counted down to −12 eV, or −17 for Rb 4p and Cd 4d. A shell may have gaps between its marks, so its centre is a mean and needn't be a level. Weight in a distant band can pull a mark far out, and the centre too.", "The shares of the highest filled and the lowest empty state are means over any states that are degenerate with them. Those within 0.3 eV can differ, since a flatter band nearby can outweigh that state.", "These states are calculated without spin–orbit coupling, which would split Rb 4p.", "The remaining notes are on the crystal's structure and ground state.", "The gap of a halide in r²SCAN is typically 25 to 35% too narrow, by our tests."], "caution": "Some of these results are doubtful; see the notes after them.", "structure": {"cell": {"a": 4.415}, "sites": [["Rb", "1a", 0, 0, 0], ["Cd", "1b", 0.5, 0.5, 0.5], ["F", "3c", 0, 0.5, 0.5]], "relaxed_in": "r²SCAN", "starting_structure": "a calculated one from the Materials Project"}, "values": {"filled_shells": {"Rb 4p": {"electrons_per_atom": 6.0, "centre_eV": -8.2, "lower_mark_eV": -8.3, "upper_mark_eV": -8.1}, "Cd 4d": {"electrons_per_atom": 9.9, "centre_eV": -5.21, "lower_mark_eV": -6.1, "upper_mark_eV": -2.6}, "F 2p": {"electrons_per_atom": 5.8, "centre_eV": -2.03, "lower_mark_eV": -4.4, "upper_mark_eV": -1.2}}, "shares_within_0.3_eV_of_the_valence_band_top_percent": {"F 2p": 73, "Cd 4d": 26, "the rest": 1}, "shares_within_0.3_eV_of_the_conduction_band_bottom_percent": {"F 2p": 2, "the rest": 98}, "shares_of_the_highest_filled_state_percent": {"F 2p": 73, "Cd 4d": 27}, "shares_of_the_lowest_empty_state_percent": {"the rest": 100}}, "ground_state": {"method": "r²SCAN", "program": "our DFT code", "energy_above_hull_meV_per_atom": 0, "magnetic_order": "none"}, "notes_on_the_results": {"notes": ["The highest energy at which Rb 4p holds most of the states is −8.05 eV, and the next band begins 1.60 eV above that.", "The rest of the states lies in shells that aren't named, such as most elements' outer s, or in no orbital, as between the atoms. At the conduction-band bottom it is so large that the named shells are a poor description. Most metals' empty p shells aren't projected on, so their neighbours' counts and shares take in part of that weight."]}, "run_times": {"this_property": ["Our DFT code, r²SCAN single point with density of states (5 atoms, 6×6×6 k-mesh, 13×13×13 k-mesh for the density of states): 6 s on 4 vCPUs (AMD EPYC)."]}}